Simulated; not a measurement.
{"formula": "YMg2P2", "space_group": "P-3m1", "property": "relaxed structure and formation energy", "method": {"name": "r²SCAN", "program": "dft", "known_error": "On compounds other than oxides and halides in our tests, it missed measured formation enthalpies by 0.06 eV per atom and volumes by 1.6% on average. Its competing phases and elements may have used any of our builds. Put on one zero, their energies agreed within 0.13 meV per atom in nine of ten, but about one magnetic run in fifty ended in another state."}, "notes": ["A learned potential took the relaxation's first steps, and DFT finished it. No distortion of lower symmetry was looked for, except any that an order of spins or orbitals brings, so the crystal may be unstable against one.", "The hull is built from a list of measured and predicted phases of these elements, in the same method. Most of those were relaxed by a learned potential and then loosely by DFT, which in a few left the potential's cell as it was.", "In our tests the cohesive energies of 22 transition metals missed by 0.4 eV per atom on average, and a compound carries its elements' errors in proportion.", "The states at the Fermi level are averaged over about 0.1 eV.", "The formation energy is relative to hcp Y (ferromagnetic in r²SCAN, unlike the real metal; the moments lower that metal by about 40 meV per Y atom), hcp Mg and black P (measured enthalpies usually start from red P or else from white P, which lies higher).", "Our list of phases has no other structure of this formula, so none was compared."], "structure": {"cell": {"a": 4.178, "c": 6.769}, "sites": [["Y", "1a", 0, 0, 0], ["Mg", "2d", "1/3", "2/3", 0.3611], ["P", "2d", "1/3", "2/3", 0.752]], "relaxed_in": "r²SCAN", "before_relaxation": {"source": "a calculated one from the Alexandria database", "space_group": "P-3m1", "cell": {"a": 4.187, "c": 6.8}, "sites": [["Y", "1a", 0, 0, 0], ["Mg", "2d", "1/3", "2/3", 0.3612], ["P", "2d", "1/3", "2/3", 0.7537]]}}, "values": {"formation_energy_eV_per_atom": -1.084, "energy_above_hull_meV_per_atom": 77, "cohesive_energy_eV_per_atom": 3.95, "band_gap_eV": 0.0, "states_at_fermi_level_per_eV_per_atom": 0.28, "unenhanced_sommerfeld_coefficient_mJ_per_K2_per_mol_of_atoms": 0.67, "density_g_per_cm3": 3.24, "volume_Å3_per_atom": 20.47, "magnetic_order": "none", "dimensions_of_bonding": 3, "is_polar": false, "nearest_neighbours_Å": {"Mg–P": 2.53, "Y–P": 2.94}, "neighbours": {"Y": "6 P at 2.94 Å and 6 Mg at 3.43 Å [YP₆ octahedron]", "Mg": "4 P (3 at 2.53 and 1 at 2.65 Å), 3 Mg at 3.06 Å and 3 Y at 3.43 Å [MgP₄ tetrahedron]", "P": "4 Mg (3 at 2.53 and 1 at 2.65 Å) and 3 Y at 2.94 Å"}, "lowest_mixture_of_other_formulas": [{"formula": "Mg3P2", "space_group": "Ia-3", "share_of_atoms": 0.5, "formation_energy_eV_per_atom": -0.824, "structure_is_from": "the Materials Project"}, {"formula": "YP", "space_group": "Fm-3m", "share_of_atoms": 0.4, "formation_energy_eV_per_atom": -1.872, "structure_is_from": "the Materials Project"}, {"formula": "Mg", "share_of_atoms": 0.1}], "energy_above_that_mixture_meV_per_atom": 77}, "notes_on_the_results": {"notes": ["Through its 6 P, Y shares edges with 6 Y and 6 Mg, and corners with 12 Mg. Through its 4 P, Mg shares edges with 3 Y and 3 Mg, and corners with 6 Y and 6 Mg (Mg–P–Mg 111°).", "No lower state came from starting with parallel or opposed spins."]}, "run_times": {"relaxation_and_ground_state": ["The learned potential PET-MAD, first guess at the structure, which DFT may not use (5 atoms): 12 s on 4 vCPUs (AMD EPYC).", "r²SCAN single point, 8 runs: from 5 s (5 atoms, 450 k-points, light settings) to 10 s (10 atoms, 225 k-points, spin-polarised, light settings) on 4 vCPUs (AMD EPYC), summing to 57 s.", "r²SCAN single point, 2 runs (10 atoms, 288 k-points, spin-polarised, light settings): 5 to 7 s each on 16 vCPUs (AMD EPYC).", "r²SCAN relaxation (5 atoms, 450 k-points, 5 steps): 8 s on 4 vCPUs (AMD EPYC).", "r²SCAN single point with band energies (5 atoms, 450 k-points, bands at 258 k-points): 13 s on 4 vCPUs (AMD EPYC).", "Together these used 9.2 vCPU-minutes."]}}